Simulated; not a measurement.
{"title": "N in place of Ge, by its depth in H-covered Ge(110)", "sort": "surface segregation", "process": "epitaxy on Ge from the vapour, or its doping, pretreatment or contamination", "equation": "N (deep) + Ge (shallow) → N (shallow) + Ge (deep)", "surface": "H-covered Ge(110): unreconstructed. Each dangling bond bears H.", "series": [{"series": "surface segregation, as the dopant changes (crystal: Ge; face: (110); cover: H)", "what_changes": "the dopant", "here": "N"}, {"series": "surface segregation, as the crystal changes (dopant: N; face: (110); cover: H)", "what_changes": "the crystal", "here": "Ge"}, {"series": "surface segregation, as the face changes (dopant: N; crystal: Ge; cover: H)", "what_changes": "the face", "here": "(110)"}, {"series": "surface segregation, as the cover changes (dopant: N; crystal: Ge; face: (110))", "what_changes": "the cover", "here": "H"}], "method": {"slab": "The slab has 9 atomic layers, and was built at the bulk's r²SCAN+rVV10 lattice constants. Its lowest layer is held, as is the underside's ending of H. The top's reconstruction and cover were chosen, and weren't tested against others. The dopant was relaxed from the lattice's sites, and from those with four neighbours in the lattice also with one bond stretched. No other form, such as an interstitial, was searched for. For this record DFT relaxed all but the 24 held atoms of the slab's 132 (Ge₁₀₇NH₂₄), in a periodic cell of 12.00 by 11.31 Å at 90° (1.36 nm²) that is 32.5 Å high.", "dft": "Plane-wave PAW DFT in our DFT code, with a cutoff of 510 eV (around which the plane waves fade out), a 2×2 mesh of k-points shifted from Γ by 0.5 and 0.5 of a step, Gaussian smearing of 0.02 eV and a dipole correction. Each gas is one molecule in a box, at the same cutoff. Structures were converged on r²SCAN+rVV10's own forces, to 0.03 eV/Å unless a doubt says otherwise, by our optimiser, in which a learned potential only chooses the next point. Each energy is then a single point with a search for lower electronic states, magnetic ones included. The values in HSE06-D3(BJ), rev-vdW-DF2 and RPBE are such single points on r²SCAN+rVV10's structures, and not those methods' own minima or saddles. RPBE has no dispersion term, so can put a state that dispersion binds, as it does a large adsorbed molecule, far too high.", "search": "Each slab was relaxed by DFT from the built lattice, with no search for rebuilt forms, so a lower form may exist.", "warnings": "The optimiser's points go through the program's interface for dynamics, which can warn of a trajectory's energy whenever the search jumps to an unrelated structure. A real change of electronic state at a given structure shows against its single point, and is then listed as a doubt."}, "known_errors": ["This sort of step missed our check against measurements. Against 6 measured segregation enthalpies on Si(001) and Ge(001), r²SCAN+rVV10 was off by 0.29 eV on average (53% of their mean size), and too low in 4. On the same structures the error was 0.30 eV (53%) in HSE06-D3(BJ), 0.26 eV (47%) in rev-vdW-DF2, 0.28 eV (51%) in RPBE. Of 9 differences over 0.3 eV between those cases, r²SCAN+rVV10 had the right sign in 8, and was off by 0.39 eV (72%) on average. The references are all one laboratory's, from growth that may not have reached equilibrium, and no compound was checked.", "On our structures, mostly of non-metals, VASP's single points repeated 133 of r²SCAN+rVV10's barriers to 0.008 eV on average (1% of their mean size), and 159 reaction energies to 0.012 eV (1%). A finer k-mesh moved such values by under 0.01 eV on average (under 1%), and by 0.17 eV at most.", "Segregation energies can depend more on the k-mesh than that average, where the dopant gives a carrier. A dopant can also give its carrier to the surface's own states, and its energy then needn't have levelled off by the deep reference's layer.", "Energies are electronic ones, extrapolated to no smearing, with no zero-point, thermal or entropy terms and no spin–orbit coupling. They hold for this slab and coverage, and the slab's size wasn't varied for this case."], "values": [{"quantity": "segregation energy to the top atomic layer", "definition": "The neutral slab's energy with the N atom there, less that with it in the sixth atomic layer, so it's negative where the shallower site is favoured. There is one N atom to 136 Å² of the face, so neither state is the dilute bulk's. In a covered site the N atom starts bonded to that site's H.", "eV": {"r²SCAN+rVV10": -1.54, "HSE06-D3(BJ)": -1.73, "rev-vdW-DF2": -1.29, "RPBE": -1.32}, "agreement": "The slab's 3 methods with dispersion agree on the sign, and span 0.44 eV, or 29% of r²SCAN+rVV10's value. RPBE, without dispersion, has the same sign as r²SCAN+rVV10."}, {"quantity": "segregation energy to the second atomic layer", "definition": "As for the value before, at this site.", "eV": {"r²SCAN+rVV10": -0.41, "HSE06-D3(BJ)": -0.47, "rev-vdW-DF2": -0.3, "RPBE": -0.25}, "agreement": "The slab's 3 methods with dispersion agree on the sign, and span 0.17 eV, or 41% of r²SCAN+rVV10's value. RPBE, without dispersion, has the same sign as r²SCAN+rVV10."}, {"quantity": "segregation energy to the third atomic layer", "definition": "As for the value before, at this site.", "eV": {"r²SCAN+rVV10": -0.07, "HSE06-D3(BJ)": -0.1, "rev-vdW-DF2": -0.04, "RPBE": -0.02}, "agreement": "The slab's 3 methods with dispersion agree on the sign, and span 0.06 eV."}, {"quantity": "segregation energy to the fourth atomic layer", "definition": "As for the value before, at this site.", "eV": {"r²SCAN+rVV10": -0.04, "HSE06-D3(BJ)": -0.04, "rev-vdW-DF2": -0.03, "RPBE": -0.02}, "agreement": "The slab's 3 methods with dispersion agree on the sign, and span 0.01 eV."}, {"quantity": "segregation energy to the top atomic layer, with that site's H gone to the gas as ½ H₂", "definition": "The energy of the slab with a bare N atom in its top layer and of half a H₂ molecule, less that of the wholly covered slab with the N atom in the sixth atomic layer.", "eV": {"r²SCAN+rVV10": -1.64, "HSE06-D3(BJ)": -1.84, "rev-vdW-DF2": -1.4, "RPBE": -1.58}, "agreement": "The slab's 3 methods with dispersion agree on the sign, and span 0.44 eV, or 27% of r²SCAN+rVV10's value. RPBE, without dispersion, has the same sign as r²SCAN+rVV10."}], "notes": ["HSE06-D3(BJ)'s values are less sure, since the program warned of the state “N in the top atomic layer” and the state “N in the second atomic layer” (gap may close)."], "states": {"about": "All of these are r²SCAN+rVV10's, unless a key names another method. An atom's number is its place in the cell, and a bonded neighbour is any atom within about 1.3 times the sum of the covalent radii, which at a saddle can be a mere contact. Bader's charges are left out where their basins were doubtful, and on a slab with covalent bonds between like atoms, where their signs can mislead. Löwdin's are on another scale, and are too positive by the electrons that their orbitals miss, as their mean shows. Atoms' moments are Hirshfeld's. A slab's gap and edges are those of the whole thin slab at its k-points, surface states and underside included, so they aren't the material's own. Those points omit Γ, so they can overstate even the slab's gap, and serve only to compare states. Where a molecule has no bound empty level, its LUMO is a state of its box. The dipole is the whole cell's, and is positive where its positive end is on top.", "each": [{"state": "N in the top atomic layer", "formula": "Ge₁₀₇NH₂₄", "forms_relaxed_by_dft": 1, "bonded_neighbours_Å": {"N8": "H131 1.03, Ge20 2.00, Ge4 2.08, Ge5 2.08"}, "loewdin_charges_e": {"N8": -0.7, "mean of all atoms": 0.03}, "moments_muB": {"cell": 1.0, "Ge5": 0.15, "Ge4": 0.14}, "gap_eV": {"r²SCAN+rVV10": 0.34, "HSE06-D3(BJ)": 0.52}, "band_edges_from_the_vacuum_eV": {"r²SCAN+rVV10": {"highest_filled": -3.76, "lowest_empty": -3.43}, "HSE06-D3(BJ)": {"highest_filled": -3.72, "lowest_empty": -3.2}}, "dipole_e_Å": 0.05, "positions_Å": "Ge4 2.26 4.56 22.98; Ge5 5.74 4.57 22.98; N8 3.99 5.66 22.69; Ge20 4.00 6.98 21.19; H131 3.99 6.25 23.54"}, {"state": "N in the second atomic layer", "formula": "Ge₁₀₇NH₂₄", "forms_relaxed_by_dft": 2, "bonded_neighbours_Å": {"N20": "Ge8 1.97, Ge32 2.04, Ge23 2.16, Ge22 2.18"}, "loewdin_charges_e": {"N20": -0.68, "mean of all atoms": 0.03}, "moments_muB": {"cell": 1.0, "Ge22": 0.13, "Ge23": 0.13, "N20": 0.11}, "gap_eV": {"r²SCAN+rVV10": 0.25, "HSE06-D3(BJ)": 0.46}, "band_edges_from_the_vacuum_eV": {"r²SCAN+rVV10": {"highest_filled": -4.03, "lowest_empty": -3.77}, "HSE06-D3(BJ)": {"highest_filled": -4.03, "lowest_empty": -3.56}}, "dipole_e_Å": 0.01, "positions_Å": "Ge8 4.00 5.96 22.63; N20 4.01 7.05 20.98; Ge22 2.20 8.26 21.11; Ge23 5.80 8.25 21.11; Ge32 4.00 5.80 19.37"}, {"state": "N in the third atomic layer", "formula": "Ge₁₀₇NH₂₄", "forms_relaxed_by_dft": 2, "bonded_neighbours_Å": {"N32": "Ge20 2.04, Ge44 2.08, Ge29 2.17, Ge28 2.17"}, "loewdin_charges_e": {"N32": -0.66, "mean of all atoms": 0.03}, "moments_muB": {"cell": 1.0, "Ge28": 0.11, "Ge29": 0.11}, "gap_eV": {"r²SCAN+rVV10": 0.21, "HSE06-D3(BJ)": 0.4}, "band_edges_from_the_vacuum_eV": {"r²SCAN+rVV10": {"highest_filled": -4.13, "lowest_empty": -3.93}, "HSE06-D3(BJ)": {"highest_filled": -4.13, "lowest_empty": -3.73}}, "dipole_e_Å": 0.01, "positions_Å": "Ge20 4.00 6.89 20.81; Ge28 2.23 4.45 19.18; Ge29 5.77 4.45 19.18; N32 4.00 5.71 19.15; Ge44 4.00 6.91 17.45"}, {"state": "N in the fourth atomic layer", "formula": "Ge₁₀₇NH₂₄", "forms_relaxed_by_dft": 2, "bonded_neighbours_Å": {"N44": "Ge32 2.08, Ge56 2.10, Ge47 2.16, Ge46 2.16"}, "loewdin_charges_e": {"N44": -0.66, "mean of all atoms": 0.03}, "moments_muB": {"cell": 1.0}, "gap_eV": {"r²SCAN+rVV10": 0.19, "HSE06-D3(BJ)": 0.38}, "band_edges_from_the_vacuum_eV": {"r²SCAN+rVV10": {"highest_filled": -4.16, "lowest_empty": -3.97}, "HSE06-D3(BJ)": {"highest_filled": -4.15, "lowest_empty": -3.77}}, "dipole_e_Å": 0.01, "positions_Å": "Ge32 4.00 5.82 18.87; N44 4.00 7.03 17.18; Ge46 2.23 8.27 17.19; Ge47 5.77 8.27 17.19; Ge56 4.00 5.82 15.46"}, {"state": "N in the sixth atomic layer", "formula": "Ge₁₀₇NH₂₄", "forms_relaxed_by_dft": 2, "bonded_neighbours_Å": {"N68": "Ge56 2.10, Ge80 2.10, Ge70 2.15, Ge71 2.16"}, "loewdin_charges_e": {"N68": -0.65, "mean of all atoms": 0.03}, "moments_muB": {"cell": 1.0}, "gap_eV": {"r²SCAN+rVV10": 0.18, "HSE06-D3(BJ)": 0.37}, "band_edges_from_the_vacuum_eV": {"r²SCAN+rVV10": {"highest_filled": -4.17, "lowest_empty": -3.98}, "HSE06-D3(BJ)": {"highest_filled": -4.16, "lowest_empty": -3.79}}, "dipole_e_Å": 0.01, "positions_Å": "Ge56 4.00 5.83 14.89; N68 4.00 7.03 13.17; Ge70 2.24 8.27 13.18; Ge71 5.76 8.27 13.18; Ge80 4.00 5.82 11.45"}, {"state": "N in the top atomic layer, without that site's H", "formula": "Ge₁₀₇NH₂₃", "forms_relaxed_by_dft": 1, "bonded_neighbours_Å": {"N8": "Ge20 1.90, Ge4 1.93, Ge5 1.93"}, "loewdin_charges_e": {"N8": -0.78, "mean of all atoms": 0.03}, "gap_eV": {"r²SCAN+rVV10": 1.17, "HSE06-D3(BJ)": 1.58}, "band_edges_from_the_vacuum_eV": {"r²SCAN+rVV10": {"highest_filled": -4.63, "lowest_empty": -3.45}, "HSE06-D3(BJ)": {"highest_filled": -4.78, "lowest_empty": -3.2}}, "dipole_e_Å": 0.01, "positions_Å": "Ge4 2.40 4.57 23.00; Ge5 5.60 4.57 23.00; N8 4.00 5.57 22.65; Ge20 4.00 6.89 21.28"}, {"state": "H₂ in the gas", "formula": "H₂", "bonded_neighbours_Å": {"H1": "H2 0.74"}, "loewdin_charges_e": {"H1": 0.04, "mean of all atoms": 0.04}, "homo_lumo_gap_eV": {"r²SCAN+rVV10": 10.91, "HSE06-D3(BJ)": 11.48}}]}, "run_times": ["r²SCAN+rVV10 relaxation in our DFT code, with the learned potential PET-MAD choosing the steps, 9 runs (132 atoms): 569 to 1,697 s each on 32 vCPUs (AMD EPYC, Intel Xeon).", "r²SCAN+rVV10 single point in our DFT code, with a search for lower electronic states, 9 runs (132 atoms): 180 to 1,458 s each on 32 vCPUs (AMD EPYC, AMD EPYC 9755, Intel Xeon).", "r²SCAN+rVV10 relaxation in our DFT code, with the learned potential PET-MAD choosing the steps (131 atoms): 757 s on 16 vCPUs (Intel Xeon).", "r²SCAN+rVV10 single point in our DFT code, with a search for lower electronic states (131 atoms): 296 s on 16 vCPUs (AMD EPYC).", "r²SCAN+rVV10 relaxation of a molecule in our DFT code, with the learned potential PET-MAD choosing the steps (2 atoms): 15 s on 8 vCPUs (AMD EPYC).", "r²SCAN+rVV10 single point of a molecule in our DFT code, with a search for lower electronic states (2 atoms): 18 s on 8 vCPUs (AMD EPYC).", "rev-vdW-DF2 single point in our DFT code, with a search for lower electronic states, 5 runs (132 atoms): 290 to 1,507 s each on 32 vCPUs (AMD EPYC, AMD EPYC 9755, Intel Xeon).", "RPBE single point in our DFT code, with a search for lower electronic states, 5 runs (132 atoms): 380 to 796 s each on 32 vCPUs (AMD EPYC 9755, Intel Xeon).", "HSE06-D3(BJ) single point in our DFT code, with a search for lower electronic states, 5 runs (132 atoms): 36 to 41 s each on one H100.", "rev-vdW-DF2 single point in our DFT code, with a search for lower electronic states (131 atoms): 361 s on 16 vCPUs (AMD EPYC).", "RPBE single point in our DFT code, with a search for lower electronic states (131 atoms): 342 s on 16 vCPUs (Intel Xeon).", "HSE06-D3(BJ) single point in our DFT code, with a search for lower electronic states (131 atoms): 2,238 s on 32 vCPUs (Intel Xeon).", "rev-vdW-DF2 single point of a molecule in our DFT code, with a search for lower electronic states (2 atoms): 9 s on 8 vCPUs (AMD EPYC).", "RPBE single point of a molecule in our DFT code, with a search for lower electronic states (2 atoms): 6 s on 8 vCPUs (AMD EPYC).", "HSE06-D3(BJ) single point of a molecule in our DFT code, with a search for lower electronic states (2 atoms): 9 s on 8 vCPUs (AMD EPYC).", "ωB97M-V single point of a molecule in our DFT code, with a search for lower electronic states (2 atoms): 22 s on 8 vCPUs (AMD EPYC)."]}